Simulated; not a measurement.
{"formula": "NiV(BO3)2", "space_group": "P-1", "property": "lattice thermal conductivity", "of": {"temperature_K": 300}, "method": {"name": "the phonons' Boltzmann equation with three-phonon, four-phonon and isotope scattering but none by spins, and wave-like tunnelling between branches, on forces from r²SCAN+U", "program": "The DFT code, phono3py 4.13 and FourPhonon 1.3, with our own scripts for the force constants", "known_error": "In our test of r²SCAN near 300 K on 44 crystals that are bonded in three dimensions, it lay typically 13% above single crystals' measured values and 50% above polycrystals', and one in ten was off by a factor of 2. None of those was a metal or a magnet, or held hydrogen."}, "notes": ["The conductivity is a mean over directions, for the perfect lattice as it is at 0 K, whether or not that survives to this temperature.", "The force constants were fitted to the forces in 70 randomly displaced supercells, with Born charges found by perturbation theory with PBEsol+U, on the crystal as relaxed in that, with a U of 6.2 eV on Ni and 2.4 eV on V.", "The forces are those of the antiferromagnetic state that was calculated, at 0 K. Heat that the spins carry is left out, and so is their scattering of phonons. That scattering would lower the lattice's part, above all where the spins are disordered. In our test at 300 K, MnF₂, MnO and MnTe, and NiO and Fe₂O₃ with a U, came out at 0.7 to 1.4 times their measured conductivities, but Cr₂O₃ at 3.4 times.", "The strongest bonds set the cubic forces' share, which says little of a loosely held atom.", "The carriers' medians are weighted by the heat that each mode carries, and that of the free path needn't be the product of the other two. These medians follow whichever modes still carry the heat, so more scattering can raise them.", "Branches are counted from the lowest at each wavevector.", "The phonons' mesh has 1,089 wavevectors, and a listed mode's share of the heat is that of all its equivalent wavevectors together. The modes nearest Γ also stand for the longer waves that the mesh misses, so their shares, and those of the lowest frequencies, depend on the mesh.", "Tunnelling between branches is in the conductivity, and is left out of the shares of the heat and of the medians.", "The crystal is taken as perfectly ordered, and any mixing of its elements on one kind of site, as in a solid solution, would usually lower the conductivity, and greatly if their masses differ widely.", "An element's sites are numbered in the order in which the structure lists them.", "The heat capacity and the diffusivity too are the vibrations' alone.", "Wavevectors q are in the reciprocal axes of the conventional cell.", "The remaining notes are on the crystal's structure and ground state.", "The crystal's structure is within 0.1 Å of space group R-3.", "In our tests on oxides, the gap in r²SCAN with a U missed measured ones by 0.5 eV on average, and was about as often too wide as too narrow.", "r²SCAN+U can choose the wrong magnetic order, or give one to a crystal that really has none.", "With a U, an order of the d orbitals can distort a crystal far more than it really does."], "caution": "Some of these results are doubtful; see the notes after them.", "structure": {"cell": {"a": 4.584, "b": 4.596, "c": 5.466, "alpha": 90.48, "beta": 114.58, "gamma": 119.59}, "sites": [["Ni", "1a", 0, 0, 0], ["V", "1g", 0, 0.5, 0.5], ["B", "2i", 0.4928, 0.2448, 0.7405], ["O", "2i", 0.1996, 0.466, 0.2607], ["O", "2i", 0.203, 0.2643, 0.7402], ["O", "2i", 0.4806, 0.9405, 0.742]], "relaxed_in": "r²SCAN+U (U = 2.4 eV on Ni and 1 eV on V)", "starting_structure": "a calculated one from the Open Quantum Materials Database"}, "values": {"conductivity_W_per_m_K": 14, "conductivity_by_axis_W_per_m_K": {"a": 15, "b": 15, "c": 13}, "principal_conductivities_W_per_m_K": [12, 15, 15], "isotopically_pure_conductivity_W_per_m_K": 14, "conductivity_in_100_nm_grains_W_per_m_K": 9.7, "conductivity_by_axis_within_one_100_nm_grain_W_per_m_K": {"a": 11, "b": 11, "c": 8.4}, "frequency_below_which_heat_is_carried_in_100_nm_grains_cm-1": {"50%": 143, "90%": 302}, "percent_of_heat_by_the_lowest_three_branches_in_100_nm_grains": 71, "lattice_thermal_diffusivity_mm2_per_s": 4.7, "isochoric_heat_capacity_MJ_per_m3_K": 2.91, "heat_carriers": {"median_free_path_nm": 28, "median_speed_km_per_s": 4.3, "median_lifetime_ps": 5.9, "percent_of_heat_capacity_that_carries_half_the_heat": 1.9}, "frequency_below_which_heat_is_carried_cm-1": {"50%": 121, "90%": 270}, "percent_of_heat_by_frequency_cm-1": {"0 to 50": 12, "50 to 100": 26, "100 to 150": 28, "150 to 200": 14, "200 to 250": 8, "250 to 300": 5, "300 to 350": 3, "over 350": 4}, "percent_of_heat_by_branch": {"1": 31, "2": 25, "3": 23, "4": 5, "5": 4, "6": 2, "7 to 30": 11}, "modes_that_carry_the_most_heat": [{"branch": 3, "at": "q = (0, 0, 1/9)", "equivalent_wavevectors": 2, "frequency_cm-1": 57, "speed_km_per_s": 7.3, "lifetime_ps": 57, "percent_of_heat": 3.4}, {"branch": 1, "at": "q = (1/11, 0, −1/9)", "equivalent_wavevectors": 2, "frequency_cm-1": 35, "speed_km_per_s": 4.3, "lifetime_ps": 73, "percent_of_heat": 1.6}, {"branch": 1, "at": "q = (0, 1/11, 0)", "equivalent_wavevectors": 2, "frequency_cm-1": 33, "speed_km_per_s": 4.4, "lifetime_ps": 59, "percent_of_heat": 1.3}, {"branch": 2, "at": "q = (1/11, 0, −1/9)", "equivalent_wavevectors": 2, "frequency_cm-1": 39, "speed_km_per_s": 5.1, "lifetime_ps": 43, "percent_of_heat": 1.3}, {"branch": 3, "at": "q = (1/11, −1/11, 0)", "equivalent_wavevectors": 2, "frequency_cm-1": 76, "speed_km_per_s": 9.4, "lifetime_ps": 12, "percent_of_heat": 1.2}, {"branch": 3, "at": "q = (1/11, 0, 0)", "equivalent_wavevectors": 2, "frequency_cm-1": 73, "speed_km_per_s": 8.7, "lifetime_ps": 14, "percent_of_heat": 1.1}, {"branch": 3, "at": "q = (0, 1/11, 0)", "equivalent_wavevectors": 2, "frequency_cm-1": 76, "speed_km_per_s": 9.3, "lifetime_ps": 11, "percent_of_heat": 1.1}, {"branch": 3, "at": "q = (0, 1/11, −1/9)", "equivalent_wavevectors": 2, "frequency_cm-1": 77, "speed_km_per_s": 8.4, "lifetime_ps": 13, "percent_of_heat": 1.0}], "heat_capacity_weighted_anharmonic_linewidth_percent_of_frequency": 1.1, "cubic_forces_at_classical_thermal_displacements_percent_of_harmonic": 13, "four_phonon_percent_of_heat_carrying_phonons_scattering": 4, "tunnelling_percent_of_conductivity": 2}, "ground_state": {"method": "r²SCAN+U", "program": "dft", "energy_above_hull_meV_per_atom": 14, "magnetic_order": "antiferromagnetic"}, "notes_on_the_results": {"notes": ["Those differ slightly, which adds to the error of any difference between the runs, and can by itself fail a check.", "The direction of the lowest principal value lies 5° from the normal to a and b.", "The conductivity would be 4% higher without four-phonon scattering, and 1% higher in the relaxation-time approximation.", "Our own correction for the longest sound waves, which phono3py's mesh samples poorly, gives 11% of the conductivity.", "The grains' walls are taken to scatter every phonon. The conductivity in grains includes 0.33 W/(m K) of tunnelling, which was calculated again with the walls' scattering added to the modes' widths. The values by axis within one grain include tunnelling.", "By the fitted force constants, the lowest optical mode at Γ is 234 cm⁻¹, with 67% of its kinetic energy on Ni and 25% on O (12% on O3); and the lowest mode of the waves that double the cell, at q = (0, 0, 1/2), is 130 cm⁻¹, moving the atoms mostly along b, with 48% of its kinetic energy on O (17% on O3 and 16% on O2), 41% on V and 11% on B. A mode can be low because its atoms are heavy, so these shares needn't show which atom is held most loosely.", "A separate calculation of its harmonic spectrum, by frozen waves, found no imaginary mode at its own wavevectors.", "The remaining notes are on the crystal's structure and ground state.", "The crystal's relaxation began in space group R-3 with 10 atoms in the primitive cell, and didn't keep that symmetry."]}, "run_times": {"this_property": ["Drawing of randomly displaced supercells: 3 s on 4 vCPUs (AMD EPYC).", "r²SCAN+U single point, 72 runs (spin-polarised): from 17 s (60 atoms, 12 k-points) to 16 min (100 atoms, 3×3×3 k-mesh) on 16 vCPUs, summing to 3.8 h.", "r²SCAN+U single point, with its SCF unconverged, 2 runs (spin-polarised): 17 min (80 atoms, 16 k-points) and 19 min (100 atoms, 8 k-points) on 16 vCPUs (Intel Xeon).", "r²SCAN+U single point, 2 runs (spin-polarised): 25 min (80 atoms, 16 k-points) and 26 min (100 atoms, 8 k-points) on 32 vCPUs (Intel Xeon).", "PBEsol+U single point, 4 runs (20 atoms, spin-polarised): from 13 s (32 k-points, light settings) to 29 s (60 k-points) on 4 vCPUs (Intel Xeon), summing to 85 s.", "PBEsol+U single point (20 atoms, 224 k-points, spin-polarised): 20 s on 16 vCPUs (Intel Xeon).", "PBEsol+U search for the lowest filling of the orbitals, 2 runs (20 atoms, 18 k-points, spin-polarised, light settings): 13 to 93 s each on 4 vCPUs (Intel Xeon).", "PBEsol+U relaxation (20 atoms, 60 k-points, spin-polarised, 6 steps): 14 s on 16 vCPUs (Intel Xeon).", "PBEsol+U single point with band energies, 2 runs (20 atoms, 224 k-points, spin-polarised): 26 s (bands at 44 k-points) and 50 s (bands at 195 k-points) on 16 vCPUs (Intel Xeon).", "PBEsol+U DFPT permittivity and Born charges with their ground state (20 atoms, 144 k-points, further k-points of its own for the field's response, spin-polarised): 3.3 min on 16 vCPUs (Intel Xeon).", "phono3py and FourPhonon, phonon Boltzmann transport with three-phonon scattering and randomly sampled four-phonon processes, after a fit of force constants to given forces (10 atoms, 1,089 three-phonon q-points): 17 min on 16 vCPUs (AMD EPYC).", "Together these used 103 vCPU-hours."]}}